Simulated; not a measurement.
{"formula": "Ag2ZnBi", "space_group": "P4/mmm", "property": "electric field gradients and quadrupole couplings", "method": {"name": "r²SCAN", "program": "dft", "known_error": "In our tests on 74 crystals, 83 quadrupole couplings of various elements lay typically 10% from the measured ones, and within 25% four times in five, though small ones can be far off."}, "notes": ["The gradients are for atoms at rest. Vzz is the tensor's principal value of largest size. A coupling is the size of eQVzz/h, for the isotope's tabulated quadrupole moment Q (Stone, IAEA, INDC(NDS)-0833, 2021, and for Bi arXiv:2503.19488). The gradients are calculated with harder PAW data than usual, which can change the gradients at elements other than Bi by about a tenth.", "Spin–orbit coupling is left out, which can move the gradients at and beside Bi. In our tests it moved some heavy elements' by next to nothing, and Bi's in Bi₂Se₃ by over half."], "caution": "Some of these results are doubtful; see the notes after them.", "structure": {"cell": {"a": 3.28, "c": 7.485}, "sites": [["Ag", "2g", 0, 0, 0.1933], ["Zn", "1c", 0.5, 0.5, 0], ["Bi", "1d", 0.5, 0.5, 0.5]], "relaxed_in": "r²SCAN", "starting_structure": "a calculated one from the Alexandria database"}, "values": {"sites": {"Ag": {"Vzz_1e21_V_per_m2": -0.58, "asymmetry": 0.0}, "Zn": {"Vzz_1e21_V_per_m2": 1.76, "asymmetry": 0.0, "isotope": "67Zn", "quadrupole_coupling_size_MHz": 5.2, "highest_NQR_line_MHz": 1.56}, "Bi": {"Vzz_1e21_V_per_m2": 11.5, "asymmetry": 0.0, "Vzz_axis": "along c", "isotope": "209Bi", "quadrupole_coupling_size_MHz": 117, "highest_NQR_line_MHz": 19.5}}}, "ground_state": {"method": "r²SCAN", "program": "dft", "energy_above_hull_meV_per_atom": 140, "magnetic_order": "none"}, "notes_on_the_results": {"notes": ["At Bi, a coarser mesh of k-points changes the gradient by 6%.", "By Löwdin's projections, Bi's p orbital along the axis of Vzz holds 1.26 electrons, and the two across it 1.10 each on average. These counts move charge from anions to cations, so they compare only between sites with like neighbours, and to about 0.03 electron. In our tests an imbalance of under 0.2 electron followed the gradient poorly.", "At Ag and Zn, a coarser mesh of k-points may change the gradient by up to a quarter, or by 0.04 × 10²¹ V/m² where it is small."]}, "run_times": {"this_property": ["r²SCAN single point with electric field gradients (4 atoms, 12,500 k-points, 800 eV cutoff): 29 s on 16 vCPUs (AMD EPYC).", "r²SCAN single point with electric field gradients (4 atoms, 5,054 k-points, 800 eV cutoff): 34 s on 4 vCPUs (AMD EPYC).", "r²SCAN single point (4 atoms, 2,700 k-points): 14 s on 4 vCPUs (AMD EPYC).", "Together these used 11 vCPU-minutes."]}}